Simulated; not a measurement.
{"step": "Ir(acac)(CO)2* → Ir(CH3C(O)CC(CH3)O)(CO)2* + H*", "covered_by": "CH3*, 12 in the cell, or 6.6 a nm²", "abbreviations": {"acac": "acetylacetonate, C5H7O2"}, "face": "Ir(211)", "about": "Part of a network of reactions for the thermal atomic layer deposition of Ir on itself. The slab was cut from the crystal at rev-vdW-DF2's lattice (a = 3.859 Å), and is 8.5 Å thick, with its lowest 50% of atoms held. It has (111) terraces three atoms wide, between (100) steps. In rev-vdW-DF2's tests of this slab with Cl, CO and an adatom, a finer k-mesh than the energies' moved an energy of adsorption by up to 0.008 eV (0.4%), a wider cell (where the site was the same) by 0.009 eV (0.5%), and more held layers by 0.02 eV (1.2%), where the percentages are of those energies' mean size.", "method": "Plane-wave PAW DFT in our DFT code. rev-vdW-DF2 made the structures and vibrations, from starts that learned potentials proposed, and r²SCAN+rVV10, optB88-vdW and RPBE are single points on those structures. optB88-vdW is close kin to rev-vdW-DF2, so their agreement shows little. RPBE has no dispersion, so it binds large fragments too weakly, to the slab and to each other. A star marks what is adsorbed. Energies are electronic, with no zero-point energy unless they say so. PET-MAD ran with D3 dispersion. The slab is Ir120, with its lowest 60 atoms held, in a cell of 1.82 nm² by 27.5 Å, with a dipole correction. Its k-mesh is 2×2 shifted for structures and 2×2 shifted for energies, which are extrapolated from a Gaussian smearing of 0.2 eV. Each energy had a search for lower electronic states. rev-vdW-DF2's also tested for a magnet, and the other methods have spin only where it found one. In a bond or a structure the slab's atoms are marked (s) and the layer's (l), and z is from the slab's highest atom under the layer alone. Atoms count as bonded within 1.22 times the sum of their covalent radii plus 0.1 Å, and hollows of different stacking aren't told apart. Wavenumbers are with the slab held still, so by the reduced mass the stretch of a bond to one of its atoms is too low, by up to about half where that atom is much the lighter. The layer is held still too, so the stretch of a heavy atom's bond to one of its light atoms can be several times too low. The layer's copies are spectators, and whatever the equation names is added to them. Every structure has that same count, which stay whole on the slab but are arranged anew, and its energy is taken against the layer alone, as its own search arranged it, which needn't be the lowest way. What is added can squeeze the spectators into the rest of a small cell, which can cost more than on a wide face at this coverage. Only a metal atom that is added, bare or in a complex, may bond to spectators, and not if one of its ligands is their like. Any other bond to one counts as another species, and so as another step. Whether such a layer would form, or last at a process's temperature, isn't tested here. Each reactant and product is at its lowest found, in a cell of its own with the whole layer. But Ir(acac)(CO)2* was sought by landing the free molecule, so a lower form may lie behind a barrier. A path may pass through such a form, and the values still count from the given one.", "the_layer_alone_in_rev-vdW-DF2": {"copies_by_their_bonds": {"C to 1 Ir": 10, "C to 2 Ir; H to 1 Ir": 2}}, "search": "The learned potential PET-MAD began 18 scans and 40 guesses with the bonds half made, tried tops in 96 further arrangements of the spectators, and refined the lowest. DFT tried 3 of its lowest paths, and a lower one may exist. Moves between sites, of the spectators too, are taken to be faster than the step.", "known_errors": ["Against 15 barriers of small molecules on Ru, Rh, Ir and NiAl, derived from measurements (three are those of functionals that match molecular beams, one of them RPBE), the mean absolute error was 0.41 eV (46% of the mean size) in rev-vdW-DF2, 0.50 (55%) in r²SCAN+rVV10, 0.35 (39%) in optB88-vdW and 0.16 (18%) in RPBE. On average rev-vdW-DF2 put the 7 from the gas 0.56 eV (77%) too low, the 5 splittings on the surface 0.29 eV (31%) too low and the 3 recombinations 0.28 eV (22%) too high. In rev-vdW-DF2, 29 differences between them of over 0.2 eV (0.87 on average) were 58% off, and 86% had the right sign. So rev-vdW-DF2 missed our pass mark (0.2 eV and 25%, with differences under 50% off and 85% right in sign). RPBE met it. Trends between faces are barely tested. No measured case had a halogen, a precursor or a large ligand, or was on Mo or a silicide.", "In all 26 whole reactions that were checked against tabulated enthalpies (of metal halides, carbonyls and RuO₄), all four methods put the way from the gaseous precursor to the film too far uphill, by a mean 1.6 to 1.9 eV a molecule (47% to 57% of the mean size). Their spread doesn't show this error, and how it's shared among the steps is unknown.", "That check is of clean faces. Among spectators only two values were checked, water's binding among O on Ru and CO's barrier to burning among O on Rh (with 0.44 of a layer, against the measured 0.5), and the mean absolute error was 0.18 eV (20% of the mean size) in rev-vdW-DF2, 0.33 (37%) in r²SCAN+rVV10, 0.18 (21%) in optB88-vdW and 0.27 (30%) in RPBE. These are too few for a pass.", "A lower arrangement may exist. A fragment that is no step's reactant has seldom had such a start.", "Of 161 random states and tops on covered faces, a search twice as long from another seed found one lower by over 0.1 eV for 29 (18%), by 1.12 eV at most, and only a higher one for 25. It found one for 1 of the 2 that had none.", "In 14 random cases with no spin in the narrower cells, VASP's r²SCAN+rVV10 gave the saddles' heights over their two ends within 0.008 eV of this program's on average (1.0% of their mean size), and 0.04 eV at worst."], "outcome": "The top is a saddle that was converged on DFT's forces, with a negative curvature along its mode. DFT relaxations from its two sides gave the structures before and after it. Those could stop at 0.05 eV/Å, so either may be a shelf and no true minimum.", "top_above_the_reactants_eV": {"covered": {"rev-vdW-DF2": -0.01, "r²SCAN+rVV10": 0.05, "optB88-vdW": 0.08}, "clean": {"rev-vdW-DF2": 1.04, "r²SCAN+rVV10": 1.1, "optB88-vdW": 1.12, "RPBE": 0.93}}, "top_above_the_free_molecule_eV": {"covered": {"rev-vdW-DF2": -1.49, "r²SCAN+rVV10": -2.14, "optB88-vdW": -1.38, "RPBE": 2.22, "range": "4.36 eV, 241% of their mean size (0.76 eV without RPBE)", "signs": "differ, but only by RPBE's"}, "clean": {"rev-vdW-DF2": -3.32, "r²SCAN+rVV10": -3.99, "optB88-vdW": -3.12, "RPBE": -1.04}}, "rise_of_the_top_from_the_clean_face_eV": {"rev-vdW-DF2": 1.83, "r²SCAN+rVV10": 1.85, "optB88-vdW": 1.74, "RPBE": 3.26, "range": "1.52 eV, 70% of their mean size (0.11 eV without RPBE)", "signs": "agree"}, "entrance": "PET-MAD pressed the molecule through the layer onto the slab and lifted it off in several ways, and DFT relaxed only the highest point of the lowest one or two, with the height of its centre held and springs that keep its bonds from stretching far, which can raise it. A point whose layer then moved by over 0.8 Å is passed over, so the easiest way in may be lower. It lay 5.4 Å from the slab, and at -0.17 eV against the free molecule in rev-vdW-DF2. So no clear barrier over the gas was seen, but the potential may hide one further in.", "rates": {"about": "By transition-state theory, at kT/h over the highest in free energy of the top and the two sides, with no tunnelling, diffusion or count of equivalent paths. Where two fragments meet, a constant is per site, and is to be multiplied by both coverages. The adsorbate's atoms vibrate harmonically on a rigid slab, with imaginary modes and those under 50 cm⁻¹ raised to that, which understates the entropy of what is loosely bound. They leave out the layer's own vibrations and the entropy of its arrangements. The products apart have no energy here, so no rise to them is counted.", "°C": [200, 300, 400], "forward": "In every method its free energy only falls, so it's at the theory's ceiling of kT/h, about 1e13 per s.", "from_the_gas": {"about": "Of an ideal gas that is trapped at every collision, and then either leaves or takes this step, on 15 sites a nm². It assumes a free way to where the path begins, which may be a ready hole in the layer, so the real chance may be orders of magnitude lower.", "collisions_per_site_and_s_at_10_Pa": [4300.0, 3900.0, 3600.0], "log10_chance_per_collision_if_the_way_in_is_free": {"rev-vdW-DF2": [0.0, 0.0, 0.0], "r²SCAN+rVV10": [0.0, 0.0, 0.0], "optB88-vdW": [0.0, 0.0, 0.0], "RPBE": [-33.1, -28.4, -25.1], "range": [33.1, 28.4, 25.1], "range_without_RPBE": [0.0, 0.0, 0.0]}}}, "in_rev-vdW-DF2": {"apart": {"Ir(acac)(CO)2*": "Ir to 4 Ir; C to 1 Ir (×3); O to 1 Ir (×2)"}, "along_the_path": {"before": {"eV_against_the_top_on_the_structures_mesh": -0.01, "parting_C8–H9_Å": 1.26, "bonded": "Ir to 5 Ir; O to 1 Ir; C to 2 Ir; H to 1 Ir; C to 1 Ir"}, "top": {"eV_against_the_top_on_the_structures_mesh": 0.0, "parting_C8–H9_Å": 1.38, "bonded": "Ir to 5 Ir; O to 1 Ir; C to 2 Ir; H to 1 Ir; C to 1 Ir"}, "after": {"eV_against_the_top_on_the_structures_mesh": -0.79, "parting_C8–H9_Å": 2.89, "bonded": "Ir to 5 Ir; O to 1 Ir; C to 2 Ir; H to 2 Ir; C to 1 Ir"}}, "at_the_top": {"bonds_to_the_slab_Å": {"Ir1–Ir(s)": [2.69, 2.7, 2.7, 2.77, 2.86], "O7–Ir(s)": [2.14], "C8–Ir(s)": [2.12, 2.28], "H9–Ir(s)": [1.69], "C18–Ir(s)": [1.98]}, "own_bonds_Å": {"C2–C6": 1.5, "C6–O7": 1.27, "C6–C8": 1.47, "C8–H9": 1.38, "C8–C10": 1.49, "C10–C11": 1.51, "Ir1–O15": 2.24, "C10–O15": 1.25, "Ir1–C16": 1.87, "C16–O17": 1.16, "Ir1–C18": 2.09, "C18–O19": 1.19}, "bader_charge_e": -0.45, "bader_charges_e": {"Ir1": 0.44, "C2": 0.01, "C6": 0.81, "O7": -1.05, "C8": -0.23, "C10": 0.87, "C11": 0.0, "O15": -1.05, "C16": 0.93, "O17": -1.11, "C18": 0.77, "O19": -1.1}, "work_function_eV": {"the_layer_alone": 4.72, "with_it": 4.51}, "wavenumbers_cm-1": "358i 78 86 96 102 105 120 128 131 133 143 173 187 213 226 237 256 272 326 342 393 400 436 454 486 489 518 528 580 612 646 702 798 945 956 996 999 1003 1183 1241 1332 1342 1392 1411 1422 1427 1456 1526 1746 1799 1938 2935 2944 2997 3004 3044 3056", "to_the_nearest_spectators_Å": ["O7–H(l) 2.16", "H9–H(l) 2.39", "O17–H(l) 2.42"], "structure_Å": "Ir1 0.00 0.00 0.86; C2 -3.55 -2.56 3.52; H3 -4.64 -2.43 3.60; H4 -3.24 -3.36 4.22; H5 -3.04 -1.64 3.82; C6 -3.18 -2.96 2.12; O7 -4.11 -3.36 1.36; C8 -1.79 -2.93 1.65; H9 -1.68 -4.30 1.59; C10 -0.71 -2.56 2.62; C11 -0.40 -3.44 3.80; H12 -1.01 -4.35 3.83; H13 0.66 -3.72 3.77; H14 -0.56 -2.86 4.73; O15 0.01 -1.55 2.48; C16 1.14 0.86 2.07; O17 1.77 1.18 2.99; C18 -1.77 0.57 1.81; O19 -2.11 0.55 2.95; Ir(s) -0.15 1.43 -1.42; Ir(s) 0.40 -1.26 -1.49; Ir(s) 2.30 0.55 -0.74; Ir(s) -2.44 0.98 -0.01; Ir(s) -1.86 -1.70 -0.08; Ir(s) -3.77 -3.47 -0.75; Ir(s) -1.29 -4.36 -0.05; H(l) -4.70 -5.44 1.43; H(l) 0.17 -5.70 2.15; H(l) 3.86 2.34 2.58"}}, "notes": ["Where a top lies below the reactants or the products, the barrier is only the rise to the higher of those.", "In RPBE the reactant lies above the free molecule at this structure, so barriers and rates from that state mean little there."], "run_times": ["a search for a fragment's layers with the learned potential PET-MAD (240 atoms): 7,688 s on 16 vCPUs (Intel Xeon).", "anneals by molecular dynamics, and relaxations with a learned potential, and not DFT (168 atoms): 104 s on one shared H100.", "relaxations with a learned potential, and not DFT (168 atoms): 2 s on one shared H100.", "rev-vdW-DF2 relaxation of a slab in our DFT code, 4 runs (168 atoms): 283 to 827 s each on 16 vCPUs (AMD EPYC, Intel Xeon).", "rev-vdW-DF2 single point on a slab in our DFT code, with a search for lower electronic states, 4 runs (168 to 187 atoms): 118 to 809 s each on 16 vCPUs (AMD EPYC, Intel Xeon).", "a search for a fragment's poses with the learned potential PET-MAD (139 atoms): 2,344 s on 16 vCPUs (Intel Xeon).", "a search for a step's saddles with the learned potential PET-MAD, 2 runs (139 to 187 atoms): 3,712 to 5,057 s each on 16 vCPUs (AMD EPYC, Intel Xeon).", "a search for a fragment's poses among spectators with the learned potential PET-MAD (187 atoms): 3,305 s on 16 vCPUs (Intel Xeon).", "rev-vdW-DF2 search for a saddle and its ends in our DFT code, with the learned potential PET-MAD choosing the steps (187 atoms): 2,826 s on 16 vCPUs (Intel Xeon).", "r²SCAN+rVV10 single point on a slab in our DFT code, with a search for lower electronic states, 2 runs (168 to 187 atoms): 385 to 645 s each on 16 vCPUs (AMD EPYC, Intel Xeon).", "optB88-vdW single point on a slab in our DFT code, with a search for lower electronic states, 2 runs (168 to 187 atoms): 99 to 230 s each on 16 vCPUs (AMD EPYC, Intel Xeon).", "RPBE single point on a slab in our DFT code, with a search for lower electronic states, 2 runs (168 to 187 atoms): 97 to 194 s each on 16 vCPUs (Intel Xeon).", "rev-vdW-DF2 force constants of an adsorbate by finite differences in our DFT code, 4 runs (187 atoms): 1,494 to 3,644 s each on 16 vCPUs (AMD EPYC, Intel Xeon)."]}